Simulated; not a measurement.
{"subject": "Diffusion of P along the Σ13 (510)[001] symmetric tilt boundary of Mo (bcc)", "series": ["Solutes and the host's own atoms diffusing along the Σ13 (510)[001] symmetric tilt boundary of Mo (bcc), in which the moving element changes", "Diffusion of P along grain boundaries of Mo (bcc), in which the boundary changes", "Diffusion of P along the Σ13 (510)[001] symmetric tilt boundary of metals, in which the host changes"], "method": "Plane-wave PAW r²SCAN, at a cutoff of 450 eV, with no spin–orbit coupling, zero-point energy, tunnelling or entropy. The periodic cell has 126 sites and one defect, 9.3 Å from its images. Its size is fixed, as are the atoms at its second boundary, 13.2 Å away. The perfect crystal's cell has 128 sites, and meshes that are about as dense. A learned potential proposed the defect's forms and the hops between them, some of several atoms at once, within about 4.5 Å of the boundary. An optimiser of ours then relaxed on r²SCAN's forces the forms that might be lowest, and the forms and saddles of the lowest routes, aiming at 0.03 eV/Å, on 6 k-points and with a Gaussian smearing of 0.25 eV. Those runs had no spin. Hops in which atoms pass from site to site in a ring round the cell were left out. Each relaxed hop was traced from end to end, in steps that move no atom by more than about 1 Å, so a short one may have no points but its ends and its top. No frequencies were calculated. Each energy is a single point on 30 k-points, with a search for lower electronic states, extrapolated from a smearing of 0.15 eV. There the program solves a few k-points and interpolates to the rest, and the search's trials take a coarser mesh. The other methods are such single points on r²SCAN's deciding structures, on 30 k-points, scaled to their own volume of Mo: PBEsol (300 eV, lengths × 0.9932) and RPBE (300 eV, lengths × 1.008). Lengths, charges and moments are r²SCAN's. A route is a chain of hops that carries P on without end, at least partly along the named direction, and its migration barrier is its highest point over that defect's lowest form. A guest and its vacancy or extra atom travel together, within about half the cell's width, so routes on which they part are left out. Each activation energy counts from the lowest state in its own cell, so where the boundary binds the mover it can have a higher one than the crystal and still carry more. An activation energy adds the cost of forming that defect from the lowest state of P in the same cell, with the host's atoms taken from or given to the perfect crystal.", "known_errors": "In random cases without a gap, a second search, twice as hard and on another potential, changed the easiest direction's value by 0.03 eV on average (2% of the mean value), and by over 0.1 eV in 4 of 32, and the other direction's by 0.02 eV on average (1% of the mean value), and by over 0.1 eV in 3 of 32. In tests, mostly of metals' grain boundaries, a new search in a cell of about twice the area changed the easiest direction's value by 0.15 eV on average (8% of the mean value), and by over 0.1 eV in 7 of 12, and the other direction's by 0.13 eV on average (6% of the mean value), and by over 0.1 eV in 3 of 11. One ordered boundary or interface at 0 K isn't a real one, which is more disordered and has many routes.", "lab_check": "This sort missed its lab check, of activation energies in metals. Differences between guests in one metal were off by 0.41 eV, or 148% of their measured size. Differences between metals' self-diffusion were off by 0.50 eV, or 54% of their measured size. Most guests' measurements are of the triple product, which includes segregation, and were compared with the route's top over the guest in the perfect crystal. The median of three of our higher-energy boundaries stood for a polycrystal. Each was taken in its easiest direction, though a real polycrystal needs the harder ones too.", "clean_boundary": {"method": "r²SCAN", "crystal": "bcc", "sigma": 13, "disorientation_deg": 22.62, "energy_J_m2": 1.951, "excess_volume_A": 0.21, "work_of_separation_J_m2": 4.9, "roomiest_hole_radius_A": 2.31, "roomiest_hole_radius_in_the_bulk_A": 1.76, "repeat_in_coincidence_cells": 1, "found_by": "A search of 3,068 trials on interatomic potentials, ranked by the learned PET-MAD, varied the grains' slide, the boundary's number of atoms and its repeat, at the crystal's composition. r²SCAN relaxed the lowest candidates, and this is the lowest of those that ended soundly, or the simplest that ties with it."}, "in_the_perfect_crystal": [{"defect": "P on a site", "searched": {"PET-MAD": {"starts": 5, "forms": 1}, "r²SCAN": {"forms": 1}}, "forms": [{"form": "A", "P": {"neighbours_A": {"Mo": [2.72, 2.72, 2.72, 2.72, 2.72, 2.72, 2.72, 2.72, 3.14, 3.14, 3.14, 3.14, 3.14, 3.14]}, "next_atom_beyond_those_A": 4.45, "Voronoi_volume_A3": 15.5, "from_the_nearest_Mo_site_A": 0.0, "Bader_charge_e": -1.04}, "over_the_lowest_form_eV": {"r²SCAN": 0.0}}], "lowest_form_over_the_lowest_state_of_P_here_eV": {"r²SCAN": 0.0, "PBEsol": 0.0, "RPBE": 0.0}}, {"defect": "P in place of Mo, with one Mo vacancy", "searched": {"PET-MAD": {"starts": 25, "forms": 6, "paths": 16}, "r²SCAN": {"forms": 2, "paths": 2}}, "forms": [{"form": "A", "P": {"neighbours_A": {"Mo": [2.65, 2.65, 2.66, 2.78, 2.78, 2.79, 2.88, 2.99, 2.99, 3.0, 3.25, 3.25, 3.25]}, "next_atom_beyond_those_A": 4.29, "Voronoi_volume_A3": 17.2, "from_the_nearest_Mo_site_A": 0.19, "Bader_charge_e": -0.99}, "emptiest_Mo_site_before_it_was_emptied": {"neighbours_A": {"Mo": [2.73, 2.73, 2.73, 2.73, 2.73, 2.73, 2.73, 2.73, 3.15, 3.15, 3.15, 3.15, 3.15, 3.15]}, "next_atom_beyond_those_A": 4.46, "Voronoi_volume_A3": 15.6}, "nearest_atom_to_that_site_now_A": 2.54, "P_to_that_A": 2.54, "over_the_lowest_form_eV": {"r²SCAN": 0.0}}, {"form": "B", "P": {"neighbours_A": {"Mo": [2.66, 2.66, 2.66, 2.66, 2.76, 2.76, 2.77, 2.77, 3.12, 3.13, 3.13, 3.13, 3.23]}, "next_atom_beyond_those_A": 4.37, "Voronoi_volume_A3": 15.7, "from_the_nearest_Mo_site_A": 0.08, "Bader_charge_e": -1.08}, "emptiest_Mo_site_before_it_was_emptied": {"neighbours_A": {"Mo": [2.73, 2.73, 2.73, 2.73, 2.73, 2.73, 2.73, 2.73, 3.15, 3.15, 3.15, 3.15, 3.15, 3.15]}, "next_atom_beyond_those_A": 4.46, "Voronoi_volume_A3": 15.6}, "nearest_atom_to_that_site_now_A": 2.7, "P_to_that_A": 3.07, "over_the_lowest_form_eV": {"r²SCAN": 0.15}}], "lowest_form_over_the_lowest_state_of_P_here_eV": {"r²SCAN": 2.67, "PBEsol": 2.69, "RPBE": 2.44}, "main_hops": [{"hop": 1, "between_forms": ["A", "A"], "atoms_that_move_A": [["P", 2.36]], "P_at_the_top": {"neighbours_A": {"Mo": [2.58, 2.58, 2.58, 2.58, 2.58, 2.59]}, "next_atom_beyond_those_A": 3.43, "Voronoi_volume_A3": 18.7, "Bader_charge_e": -0.85}, "top_over_its_two_ends_eV": {"r²SCAN": [0.28, 0.28]}, "top_over_the_lowest_form_eV": {"r²SCAN": 0.28}}, {"hop": 2, "between_forms": ["A", "B"], "atoms_that_move_A": [["Mo", 2.67]], "Mo_at_the_top": {"neighbours_A": {"Mo": [2.62, 2.62, 2.72, 2.73, 2.74], "P": [2.62]}, "next_atom_beyond_those_A": 3.14, "Voronoi_volume_A3": 19.2, "Bader_charge_e": 0.23}, "top_over_its_two_ends_eV": {"r²SCAN": [1.37, 1.22]}, "top_over_the_lowest_form_eV": {"r²SCAN": 1.37}}], "lowest_route_in_any_direction": {"hops_in_a_repeat": 5, "repeat_A": 2.74, "highest_hop": 2, "migration_barrier_eV": {"r²SCAN": 1.37, "PBEsol": 1.21, "RPBE": 1.18}}}, {"defect": "P as an interstitial, or on a site beside an interstitial Mo atom", "searched": {"PET-MAD": {"starts": 39, "forms": 2, "paths": 25}, "r²SCAN": {"forms": 1, "paths": 1}}, "forms": [{"form": "A", "P": {"neighbours_A": {"Mo": [2.16, 2.16, 2.31, 2.31, 2.31, 2.31]}, "next_atom_beyond_those_A": 3.55, "Voronoi_volume_A3": 11.5, "from_the_nearest_Mo_site_A": 1.58, "Bader_charge_e": -1.06}, "over_the_lowest_form_eV": {"r²SCAN": 0.0}}], "lowest_form_over_the_lowest_state_of_P_here_eV": {"r²SCAN": 3.84, "PBEsol": 4.06, "RPBE": 3.55}, "main_hops": [{"hop": 1, "between_forms": ["A", "A"], "atoms_that_move_A": [["P", 1.57]], "P_at_the_top": {"neighbours_A": {"Mo": [2.19, 2.2, 2.2, 2.21, 2.74, 2.76, 2.78, 2.81]}, "next_atom_beyond_those_A": 3.65, "Voronoi_volume_A3": 12.1, "Bader_charge_e": -0.94}, "top_over_its_two_ends_eV": {"r²SCAN": [0.38, 0.38]}, "top_over_the_lowest_form_eV": {"r²SCAN": 0.38}}], "lowest_route_in_any_direction": {"hops_in_a_repeat": 2, "repeat_A": 3.15, "highest_hop": 1, "migration_barrier_eV": {"r²SCAN": 0.38, "PBEsol": 0.3, "RPBE": 0.31}}}], "at_the_boundary": [{"defect": "P on a site", "searched": {"PET-MAD": {"starts": 24, "forms": 8}, "r²SCAN": {"forms": 1}}, "forms": [{"form": "A", "P": {"height_A": 1.42, "neighbours_A": {"Mo": [2.48, 2.49, 2.49, 2.61, 2.61, 2.64, 2.65, 2.76, 3.05, 3.21, 3.22]}, "next_atom_beyond_those_A": 3.66, "Voronoi_volume_A3": 14.6, "from_the_nearest_Mo_site_A": 0.24, "Bader_charge_e": -1.13}, "over_the_lowest_form_eV": {"r²SCAN": 0.0}}], "lowest_form_over_the_lowest_state_of_P_here_eV": {"r²SCAN": 0.54, "PBEsol": 0.51, "RPBE": 0.55}}, {"defect": "P in place of Mo, with one Mo vacancy", "not_calculated": "The learned potential put this defect's forms, and any routes that it found, over 1 eV above another's."}, {"defect": "P as an interstitial, or on a site beside an interstitial Mo atom", "searched": {"PET-MAD": {"starts": 170, "forms": 33, "paths": 412}, "r²SCAN": {"forms": 6, "paths": 13, "further_tops_looked_at": 13}}, "forms": [{"form": "A", "P": {"height_A": 0.0, "neighbours_A": {"Mo": [2.43, 2.43, 2.46, 2.46, 2.46, 2.46, 2.46, 2.46, 3.08]}, "next_atom_beyond_those_A": 3.93, "Voronoi_volume_A3": 12.3, "from_the_nearest_Mo_site_A": 2.28, "Bader_charge_e": -1.29}, "over_the_lowest_form_eV": {"r²SCAN": 0.0}}, {"form": "B", "P": {"height_A": 1.41, "neighbours_A": {"Mo": [2.22, 2.31, 2.33, 2.42, 2.48, 2.51, 2.87]}, "next_atom_beyond_those_A": 3.48, "Voronoi_volume_A3": 13.7, "from_the_nearest_Mo_site_A": 1.42, "Bader_charge_e": -1.14}, "over_the_lowest_form_eV": {"r²SCAN": 2.54}}, {"form": "C", "P": {"height_A": 2.09, "neighbours_A": {"Mo": [2.32, 2.36, 2.41, 2.56, 2.66, 2.69, 2.72, 2.73]}, "next_atom_beyond_those_A": 2.98, "Voronoi_volume_A3": 13.5, "from_the_nearest_Mo_site_A": 0.72, "Bader_charge_e": -1.11}, "Mo_atom_farthest_off_a_site": {"height_A": 0.73, "neighbours_A": {"P": [2.32], "Mo": [2.48, 2.52, 2.54, 2.75, 2.9]}, "next_atom_beyond_those_A": 3.02, "Voronoi_volume_A3": 16.0, "from_the_nearest_Mo_site_A": 1.5}, "P_to_that_A": 2.32, "host_atoms_well_off_their_sites": 2, "over_the_lowest_form_eV": {"r²SCAN": 2.84}}], "lowest_form_over_the_lowest_state_of_P_here_eV": {"r²SCAN": 0.0, "PBEsol": 0.0, "RPBE": 0.0}, "main_hops": [{"hop": 1, "between_forms": ["A", "A"], "atoms_that_move_A": [["P", 3.15]], "P_at_the_top": {"height_A": 0.0, "neighbours_A": {"Mo": [2.16, 2.27, 2.27, 2.72, 2.72, 2.72, 2.73]}, "next_atom_beyond_those_A": 3.49, "Voronoi_volume_A3": 14.8, "Bader_charge_e": -0.94}, "top_over_its_two_ends_eV": {"r²SCAN": [2.58, 2.58]}, "top_over_the_lowest_form_eV": {"r²SCAN": 2.58}}, {"hop": 2, "between_forms": ["B", "C"], "atoms_that_move_A": [["P", 3.02], ["Mo", 1.55], ["Mo", 0.92], ["Mo", 0.9]], "P_at_the_top": {"height_A": 1.66, "neighbours_A": {"Mo": [2.27, 2.3, 2.33, 2.47, 2.5, 2.58]}, "next_atom_beyond_those_A": 2.89, "Voronoi_volume_A3": 13.8, "Bader_charge_e": -1.08}, "top_over_its_two_ends_eV": {"r²SCAN": [1.5, 1.19]}, "top_over_the_lowest_form_eV": {"r²SCAN": 4.04}}], "lowest_route_along_[001]": {"hops_in_a_repeat": 1, "repeat_A": {"[001]": 3.15, "[1-50]": 0.0}, "highest_hop": 1, "migration_barrier_eV": {"r²SCAN": 2.58, "PBEsol": 2.57, "RPBE": 2.4}}, "lowest_route_along_[1-50]": {"hops_in_a_repeat": 4, "repeat_A": {"[001]": 4.73, "[1-50]": 8.03}, "highest_hop": 2, "migration_barrier_eV": {"r²SCAN": 4.04, "PBEsol": 3.91, "RPBE": 3.64}}}], "result": {"in the perfect crystal": {"carried_in_r²SCAN_by": "P in place of Mo, with one Mo vacancy", "activation_energy_eV": {"r²SCAN": 4.04, "PBEsol": 3.9, "RPBE": 3.62}}, "along [001]": {"carried_in_r²SCAN_by": "P as an interstitial, or on a site beside an interstitial Mo atom", "activation_energy_eV": {"r²SCAN": 2.58, "PBEsol": 2.57, "RPBE": 2.4}}, "along [1-50]": {"carried_in_r²SCAN_by": "P as an interstitial, or on a site beside an interstitial Mo atom", "activation_energy_eV": {"r²SCAN": 4.04, "PBEsol": 3.91, "RPBE": 3.64}}, "segregation_energy_eV_negative_if_bound": {"r²SCAN": -2.46, "PBEsol": -2.25, "RPBE": -2.3}, "easiest_top_over_the_lowest_state_in_the_perfect_crystal_eV": {"r²SCAN": 0.11, "PBEsol": 0.32, "RPBE": 0.1}, "easiest_direction_less_the_perfect_crystal_eV": {"r²SCAN": -1.46, "PBEsol": -1.33, "RPBE": -1.21}, "agreement": "The methods agree on the sign. In r²SCAN, PBEsol and RPBE the activation energy is lower along the boundary. They span 0.25 eV, or 17% of the largest.", "with_the_segregation_energy_counted": {"about": "That difference plus the segregation energy is the change in the activation energy of the flux of P, while it's dilute and in equilibrium with the perfect crystal. A strongly bound one soon fills its sites, and then gains less.", "easiest_direction_less_the_perfect_crystal_eV": {"r²SCAN": -3.92, "PBEsol": -3.58, "RPBE": -3.52}, "agreement": "The methods agree on the sign. In r²SCAN, PBEsol and RPBE that flux has a lower activation energy along the boundary. They span 0.40 eV, or 10% of the largest."}, "log10_rates": {"about": "The common logarithm of (kT/h) exp(−E/kT), per second, with that activation energy as E. The prefactor is assumed, and entropies and correlation are left out, so it may be off by a few powers of ten.", "at_100_C": {"easiest direction": {"r²SCAN": -22.0, "PBEsol": -21.8, "RPBE": -19.5, "spread": 2.5}, "perfect crystal": {"r²SCAN": -41.7, "PBEsol": -39.8, "RPBE": -36.0, "spread": 5.7}}, "at_400_C": {"easiest direction": {"r²SCAN": -6.2, "PBEsol": -6.1, "RPBE": -4.8, "spread": 1.4}, "perfect crystal": {"r²SCAN": -17.1, "PBEsol": -16.1, "RPBE": -14.0, "spread": 3.1}}}}, "structures": {"of": "P as an interstitial, or on a site beside an interstitial Mo atom, at the boundary, relaxed in r²SCAN", "cell_A": [[4.7262, 8.0329, 0.0], [-4.7262, 8.0329, 0.0], [0.0, 0.0, 26.3832]], "boundary_at_z_A": 13.19, "symbols": "Mo Mo Mo Mo Mo Mo Mo Mo Mo Mo Mo Mo Mo Mo Mo Mo Mo Mo Mo Mo Mo Mo Mo Mo Mo Mo Mo Mo Mo Mo Mo Mo Mo Mo Mo Mo Mo Mo Mo Mo Mo Mo Mo Mo Mo Mo Mo Mo Mo Mo Mo Mo Mo Mo Mo Mo Mo Mo Mo Mo Mo Mo Mo Mo Mo Mo Mo Mo Mo Mo Mo Mo Mo Mo Mo Mo Mo Mo Mo Mo Mo Mo Mo Mo Mo Mo Mo Mo Mo Mo Mo Mo Mo Mo Mo Mo Mo Mo Mo Mo Mo Mo Mo Mo Mo Mo Mo Mo Mo Mo Mo Mo Mo Mo Mo Mo Mo Mo Mo Mo Mo Mo Mo Mo Mo Mo P", "lowest_form_A": [[0.0, 6.82, 0.0], [1.58, 1.94, 0.0], [0.0, 3.78, 1.27], [0.0, 0.58, 1.61], [0.0, 0.58, 24.78], [0.0, 3.78, 25.11], [-1.58, 14.86, 0.0], [0.0, 9.97, 0.0], [-1.58, 11.81, 1.27], [-1.58, 8.61, 1.61], [-1.58, 8.61, 24.78], [-1.58, 11.81, 25.11], [1.58, 14.86, 0.0], [3.15, 9.97, 0.0], [1.58, 11.81, 1.27], [1.58, 8.61, 1.61], [1.58, 8.61, 24.78], [1.58, 11.81, 25.11], [1.58, 5.63, 2.18], [1.58, 2.46, 2.97], [0.0, 7.41, 3.44], [-0.0, 4.35, 4.15], [-0.0, 1.23, 4.72], [1.58, 6.18, 5.3], [1.57, 3.09, 5.96], [1.57, 0.0, 6.57], [-0.0, 4.95, 7.18], [-0.0, 1.85, 7.83], [1.58, 6.81, 8.41], [1.57, 3.69, 8.97], [1.56, 0.62, 9.7], [-0.02, 5.59, 10.19], [-0.01, 2.41, 10.94], [1.58, 7.46, 11.56], [1.53, 4.31, 11.86], [1.52, 1.22, 13.19], [-0.01, 6.11, 13.19], [1.54, 4.31, 14.53], [1.58, 7.46, 14.82], [-0.01, 2.41, 15.44], [-0.01, 5.59, 16.2], [1.56, 0.62, 16.69], [1.57, 3.69, 17.41], [1.58, 6.81, 17.97], [-0.0, 1.85, 18.56], [-0.0, 4.95, 19.21], [1.58, 0.0, 19.82], [1.58, 3.09, 20.42], [1.58, 6.18, 21.08], [0.0, 1.22, 21.66], [0.0, 4.35, 22.23], [0.0, 7.41, 22.94], [1.58, 2.46, 23.42], [1.58, 5.63, 24.21], [0.0, 13.66, 2.18], [0.0, 10.49, 2.97], [-1.58, 15.44, 3.44], [-1.58, 12.38, 4.15], [-1.58, 9.26, 4.72], [0.0, 14.22, 5.3], [0.0, 11.12, 5.96], [0.0, 8.03, 6.57], [-1.58, 12.99, 7.17], [-1.58, 9.88, 7.8], [-0.0, 14.84, 8.41], [0.0, 11.72, 8.97], [0.01, 8.65, 9.7], [-1.58, 13.62, 10.18], [-1.58, 10.43, 10.81], [-0.0, 15.49, 11.56], [0.04, 12.34, 11.86], [0.06, 9.25, 13.18], [-1.57, 14.14, 13.19], [0.05, 12.34, 14.52], [-0.0, 15.49, 14.82], [-1.57, 10.43, 15.57], [-1.57, 13.62, 16.21], [0.02, 8.65, 16.69], [0.01, 11.72, 17.41], [0.0, 14.85, 17.97], [-1.57, 9.88, 18.58], [-1.57, 12.99, 19.21], [0.0, 8.03, 19.81], [0.0, 11.12, 20.42], [0.0, 14.22, 21.08], [-1.57, 9.25, 21.67], [-1.57, 12.38, 22.23], [-1.57, 15.44, 22.94], [0.0, 10.49, 23.42], [0.0, 13.66, 24.21], [3.15, 13.66, 2.18], [3.15, 10.49, 2.97], [1.58, 15.44, 3.44], [1.58, 12.38, 4.15], [1.58, 9.26, 4.72], [3.15, 14.21, 5.3], [3.15, 11.12, 5.97], [3.15, 8.04, 6.57], [1.58, 12.98, 7.18], [1.58, 9.88, 7.82], [3.15, 14.85, 8.41], [3.15, 11.73, 8.99], [3.15, 8.65, 9.71], [1.59, 13.62, 10.19], [1.59, 10.44, 10.94], [3.15, 15.5, 11.56], [3.15, 12.3, 11.92], [3.15, 9.25, 13.19], [1.59, 14.14, 13.19], [3.16, 12.3, 14.46], [3.15, 15.5, 14.83], [1.59, 10.44, 15.44], [1.59, 13.62, 16.2], [3.15, 8.65, 16.68], [3.15, 11.73, 17.39], [3.15, 14.85, 17.97], [1.58, 9.89, 18.56], [1.58, 12.98, 19.21], [3.15, 8.04, 19.81], [3.15, 11.12, 20.42], [3.15, 14.21, 21.08], [1.58, 9.26, 21.66], [1.58, 12.38, 22.23], [1.58, 15.44, 22.94], [3.15, 10.49, 23.42], [3.15, 13.66, 24.2], [3.15, 3.02, 13.19]], "top_of_the_easiest_route_A": [[0.0, 6.82, 0.0], [1.58, 1.94, 0.0], [0.0, 3.78, 1.27], [0.0, 0.58, 1.61], [0.0, 0.58, 24.78], [0.0, 3.78, 25.11], [-1.58, 14.86, 0.0], [0.0, 9.97, 0.0], [-1.58, 11.81, 1.27], [-1.58, 8.61, 1.61], [-1.58, 8.61, 24.78], [-1.58, 11.81, 25.11], [1.58, 14.86, 0.0], [3.15, 9.97, 0.0], [1.58, 11.81, 1.27], [1.58, 8.61, 1.61], [1.58, 8.61, 24.78], [1.58, 11.81, 25.11], [1.58, 5.63, 2.18], [1.58, 2.46, 2.97], [0.0, 7.41, 3.44], [0.0, 4.35, 4.16], [0.0, 1.23, 4.73], [1.57, 6.18, 5.3], [1.58, 3.09, 5.97], [1.58, 0.0, 6.57], [0.0, 4.94, 7.17], [-0.0, 1.85, 7.84], [1.57, 6.8, 8.4], [1.58, 3.68, 9.0], [1.58, 0.64, 9.71], [-0.0, 5.54, 10.19], [-0.0, 2.42, 10.96], [1.6, 7.38, 11.51], [1.6, 4.22, 11.91], [1.59, 1.23, 13.19], [0.0, 5.91, 13.19], [1.61, 4.22, 14.48], [1.6, 7.38, 14.87], [0.0, 2.42, 15.42], [0.0, 5.54, 16.2], [1.58, 0.64, 16.67], [1.58, 3.68, 17.39], [1.57, 6.81, 17.98], [0.0, 1.85, 18.55], [0.0, 4.94, 19.21], [1.58, 0.01, 19.81], [1.58, 3.09, 20.41], [1.58, 6.18, 21.08], [0.0, 1.23, 21.66], [0.0, 4.35, 22.23], [0.0, 7.41, 22.94], [1.58, 2.46, 23.42], [1.58, 5.63, 24.2], [-0.0, 13.66, 2.18], [0.0, 10.49, 2.97], [-1.58, 15.44, 3.44], [-1.58, 12.38, 4.16], [-1.58, 9.26, 4.73], [0.0, 14.22, 5.31], [0.0, 11.12, 5.98], [-0.0, 8.03, 6.58], [-1.58, 12.98, 7.17], [-1.58, 9.88, 7.84], [-0.0, 14.86, 8.41], [-0.0, 11.72, 8.99], [-0.0, 8.63, 9.72], [-1.61, 13.65, 10.15], [-1.55, 10.43, 10.98], [0.0, 15.57, 11.59], [0.0, 12.58, 11.77], [-0.0, 8.65, 13.19], [-1.59, 14.14, 13.19], [0.0, 12.58, 14.62], [0.0, 15.57, 14.8], [-1.54, 10.43, 15.4], [-1.6, 13.65, 16.24], [0.0, 8.63, 16.66], [0.0, 11.72, 17.39], [0.0, 14.86, 17.97], [-1.57, 9.88, 18.54], [-1.57, 12.98, 19.21], [0.0, 8.03, 19.81], [0.0, 11.12, 20.41], [0.0, 14.22, 21.07], [-1.58, 9.26, 21.66], [-1.57, 12.38, 22.23], [-1.57, 15.44, 22.94], [0.0, 10.49, 23.41], [0.0, 13.66, 24.2], [3.15, 13.66, 2.18], [3.15, 10.49, 2.97], [1.58, 15.44, 3.44], [1.58, 12.38, 4.15], [1.58, 9.26, 4.73], [3.15, 14.21, 5.3], [3.15, 11.12, 5.97], [3.15, 8.04, 6.57], [1.58, 12.98, 7.17], [1.57, 9.88, 7.84], [3.15, 14.84, 8.4], [3.14, 11.72, 8.99], [3.15, 8.67, 9.71], [1.6, 13.65, 10.14], [1.54, 10.43, 10.98], [3.12, 15.41, 11.51], [3.12, 12.26, 11.91], [3.13, 9.27, 13.19], [1.6, 14.14, 13.19], [3.13, 12.26, 14.48], [3.13, 15.41, 14.87], [1.55, 10.43, 15.4], [1.61, 13.65, 16.24], [3.15, 8.67, 16.67], [3.15, 11.71, 17.39], [3.16, 14.84, 17.98], [1.58, 9.88, 18.54], [1.58, 12.98, 19.21], [3.15, 8.04, 19.81], [3.15, 11.12, 20.41], [3.15, 14.21, 21.08], [1.58, 9.26, 21.66], [1.58, 12.38, 22.23], [1.58, 15.44, 22.94], [3.15, 10.49, 23.42], [3.15, 13.66, 24.2], [4.72, 2.78, 13.2]]}, "run_times": ["search for forms and paths on the learned potential PET-MAD, 23 runs (126 to 129 atoms): 2 to 1,039 s each on 8 vCPUs (AMD EPYC, Intel Xeon).", "search for forms and paths on the learned potential PET-MAD, 2 runs (125 to 127 atoms): 3,948 to 7,109 s each on 16 vCPUs (AMD EPYC).", "force constants on the learned potential PET-MAD, from which DFT's optimiser starts, 12 runs (126 to 127 atoms): 28 to 104 s each on 8 vCPUs (AMD EPYC, Intel Xeon).", "r²SCAN relaxations of forms, paths and saddles in the DFT code, 15 runs (126 to 127 atoms): 13 to 162 s each on one H100.", "r²SCAN single point, with a search for lower electronic states, in the DFT code, 13 runs (126 to 129 atoms): 32 to 53 s each on one H100.", "PBEsol stresses of the perfect crystal, for its lattice, in the DFT code (1 atoms): 5 s on 16 vCPUs (AMD EPYC).", "PBEsol single point, with a search for lower electronic states, in the DFT code, 9 runs (126 to 129 atoms): 21 to 29 s each on one H100.", "RPBE stresses of the perfect crystal, for its lattice, in the DFT code (1 atoms): 4 s on 16 vCPUs (AMD EPYC).", "RPBE single point, with a search for lower electronic states, in the DFT code, 9 runs (126 to 129 atoms): 16 to 28 s each on one H100.", "r²SCAN single point, with a search for lower electronic states, in the DFT code (126 atoms): 46 s on one H200.", "PBEsol single point, with a search for lower electronic states, in the DFT code (126 atoms): 20 s on one H200.", "RPBE single point, with a search for lower electronic states, in the DFT code (126 atoms): 19 s on one H200.", "r²SCAN relaxations of forms, paths and saddles in the DFT code, 7 runs (127 to 129 atoms): 489 to 1,175 s each on 8 vCPUs (AMD EPYC 9755).", "r²SCAN single point, with a search for lower electronic states, in the DFT code (128 atoms): 265 s on 16 vCPUs (AMD EPYC).", "PBEsol single point, with a search for lower electronic states, in the DFT code (128 atoms): 143 s on 16 vCPUs (AMD EPYC).", "RPBE single point, with a search for lower electronic states, in the DFT code (128 atoms): 108 s on 16 vCPUs (AMD EPYC)."]}